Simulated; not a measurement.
{"fragment": "Si2H6", "formula": "Si2H6", "face": "C49-TiSi₂(021)", "about": "Part of a network of reactions for the thermal atomic layer deposition of TiSi2 on itself. The slab was cut from the crystal at rev-vdW-DF2's lattice (a = 3.537, b = 13.585, c = 3.572 Å), and is 8.6 Å thick, with its lowest 56% of atoms held and Si outermost. In rev-vdW-DF2 it had the lowest surface energy, by only 0.1%, of 34 endings of 9 low-index faces that aren't polar, each in its smallest cell, at chemical potentials midway between those of the film's equilibria with its two neighbouring solids. In rev-vdW-DF2's tests of this slab with Cl, CO and an adatom, a finer k-mesh than the energies' moved an energy of adsorption by up to 0.010 eV (0.7%), a wider cell (where the site was the same) by 0.01 eV (0.8%), and more held layers by 0.04 eV (3.3%), where the percentages are of those energies' mean size. By rev-vdW-DF2's static energies this ending would take up more Si even at the film's Si-poor limit, so a lone fragment here binds to a face that would probably be partly covered. The solid TiSi2 of a cycle's reactions is the usual form, against which this one's static energy is -0.015 eV an atom in rev-vdW-DF2. The film is taken to be this form of the crystal, though it may grow in another, or be amorphous.", "method": "Plane-wave PAW DFT. rev-vdW-DF2 made the structures and vibrations, from starts that learned potentials proposed, and r²SCAN+rVV10, optB88-vdW and RPBE are single points on those structures. optB88-vdW is close kin to rev-vdW-DF2, so their agreement shows little, and RPBE has no dispersion, so it binds large fragments too weakly. A star marks what is adsorbed. Each fragment is alone in its cell on a clean face, where a film that grows is crowded and rough. Energies are electronic, with no zero-point energy unless they say so. The slab is Ti30Si60, with its lowest 50 atoms held, in a cell of 1.36 nm² by 27.5 Å, with a dipole correction. Its k-mesh is 2×2 shifted for structures and 3×3 for energies, which are extrapolated from a Gaussian smearing of 0.2 eV. Each energy had a search for lower electronic states. rev-vdW-DF2's also tested for a magnet, and the other methods have spin only where it found one. Free molecules and solids were relaxed in rev-vdW-DF2 too, in cells and meshes of their own, and each method has one cutoff for them and the slab. Atoms count as bonded within 1.22 times the sum of their covalent radii plus 0.1 Å, and hollows of different stacking aren't told apart. Wavenumbers are with the slab held still, so by the reduced mass the stretch of a bond to one of its atoms is too low, by up to about half where that atom is much the lighter.", "search": "The learned potential PET-MAD relaxed 40 starts, which were made by bringing the free molecule down onto the face, so a form that lies behind a barrier isn't among them. It then tried 16 changes to the lowest. Another learned potential relaxed 96 more starts. DFT relaxed 5 of the proposed structures.", "known_errors": ["Against 9 binding energies of H, O and small molecules on Ru, Rh and Ir, derived from measurements, the mean absolute error was 0.33 eV (29% of the mean size) in rev-vdW-DF2, 0.49 (43%) in r²SCAN+rVV10, 0.33 (29%) in optB88-vdW and 0.29 (25%) in RPBE. In rev-vdW-DF2, all of them were too strong. RPBE's error is mostly that of NH₃ and two alkanes, which it binds too weakly or not at all. In rev-vdW-DF2, 7 differences between them of over 0.2 eV (0.61 on average) were 25% off, and 100% had the right sign. So rev-vdW-DF2 missed our pass mark (0.2 eV and 25%, with differences under 50% off and 85% right in sign). Trends between faces are barely tested. No measured case had a halogen, a precursor or a large ligand, or was on Mo or a compound.", "A random 75 early fragments were searched again, about three times as hard and from another seed. In rev-vdW-DF2 that found a state over 0.1 eV lower (3% of a mean formation energy) in 6 of them, by at most 0.8 eV. The larger ones among them had had about 50 to 65 starts on PET-MAD, where later ones have 112."], "adsorption_energy_eV": {"reaction": "Si2H6(g) → Si2H6*", "rev-vdW-DF2": -0.37, "r²SCAN+rVV10": -0.34, "optB88-vdW": -0.39, "RPBE": 0.39, "range": "0.78 eV, 209% of their mean size (0.05 eV without RPBE)", "signs": "differ, but only by RPBE's"}, "formation_energy_eV": {"reaction": "2 SiH4(g) → Si2H6* + H2(g)", "rev-vdW-DF2": -0.26, "r²SCAN+rVV10": -0.22, "optB88-vdW": -0.25, "RPBE": 0.51, "range": "0.77 eV, 248% of their mean size (0.04 eV without RPBE)", "signs": "differ, but only by RPBE's"}, "desorption": {"about": "Whole, by detailed balance with an ideal gas, assuming that every collision sticks with no barrier, on 15 sites a nm². It may react sooner. The adsorbate's atoms vibrate harmonically on a rigid slab, with imaginary modes and those under 50 cm⁻¹ raised to that, which understates the entropy of what is loosely bound.", "°C": [200, 300, 400], "rev-vdW-DF2_zero_point_change_on_adsorbing_eV": 0.02, "free_energy_of_adsorption_at_10_Pa_eV": {"rev-vdW-DF2": [0.78, 1.01, 1.24], "r²SCAN+rVV10": [0.81, 1.05, 1.27], "optB88-vdW": [0.77, 1.0, 1.23]}, "log10_rate_constant_per_s": {"rev-vdW-DF2": [12.4, 12.9, 13.2], "r²SCAN+rVV10": [12.7, 13.2, 13.5], "optB88-vdW": [12.2, 12.8, 13.2], "range": [0.5, 0.4, 0.3]}, "unbound_at_this_structure_or_too_weakly_bound_for_a_rate_in": ["RPBE"]}, "in_rev-vdW-DF2": {"bonded": "Si to 1 Ti; H to 1 Ti", "bonds_to_the_slab_Å": {"Si1–Ti(s)": [3.17], "H2–Ti(s)": [1.95]}, "own_bonds_Å": {"Si1–H2": 1.55, "Si1–H3": 1.49, "Si1–H4": 1.51, "Si1–Si5": 2.35, "Si5–H6": 1.49, "Si5–H7": 1.5, "Si5–H8": 1.49}, "bader_charge_e": -0.1, "bader_charges_e": {"Si1": 1.79, "H2": -0.68, "H3": -0.65, "H4": -0.64, "Si5": 2.01, "H6": -0.65, "H7": -0.64, "H8": -0.65}, "work_function_eV": {"clean": 4.95, "with_it": 4.75}, "d_band_centre_of_the_bonded_atoms_when_clean_eV": 1.01, "largest_move_of_a_slab_atom_Å": 0.15, "wavenumbers_cm-1": "43 54 76 97 112 131 372 404 441 485 520 616 722 841 870 897 911 991 1838 2073 2131 2144 2149 2158", "poses_and_their_eV_above_it_on_the_structures_mesh": [["Si to 1 Ti; H to 1 Ti", 0.0], ["Si to 1 Ti; H to 1 Ti", 0.03]], "structure_Å": "Si1 0.00 0.00 2.11; H2 -0.07 1.07 0.99; H3 0.68 -1.28 1.78; H4 0.90 0.77 3.04; Si5 -2.13 -0.30 3.08; H6 -3.08 0.74 2.60; H7 -1.97 -0.16 4.56; H8 -2.67 -1.65 2.78; Ti(s) 0.17 0.87 -0.93"}, "run_times": ["a search for a fragment's poses with the learned potential PET-MAD (98 atoms): 341 s on 16 vCPUs (AMD EPYC).", "relaxations with a learned potential, and not DFT (98 atoms): 10 s on one shared H100.", "rev-vdW-DF2 relaxation of a slab, 6 runs (90 to 98 atoms): 52 to 535 s each on 16 vCPUs (AMD EPYC, Intel Xeon).", "rev-vdW-DF2 single point on a slab, with a search for lower electronic states, 3 runs (90 to 98 atoms): 22 to 581 s each on 16 vCPUs (AMD EPYC, Intel Xeon).", "r²SCAN+rVV10 single point on a slab, with a search for lower electronic states, 2 runs (90 to 98 atoms): 124 to 204 s each on 16 vCPUs (AMD EPYC).", "optB88-vdW single point on a slab, with a search for lower electronic states, 2 runs (90 to 98 atoms): 65 to 68 s each on 16 vCPUs (AMD EPYC, Intel Xeon).", "RPBE single point on a slab, with a search for lower electronic states, 2 runs (90 to 98 atoms): 38 to 94 s each on 16 vCPUs (AMD EPYC, Intel Xeon).", "rev-vdW-DF2 force constants of an adsorbate by finite differences in the DFT code, 2 runs (98 atoms): 300 to 374 s each on 16 vCPUs (AMD EPYC)."]}